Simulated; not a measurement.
{"formula": "BaRhSnGe", "space_group": "P4/nmm", "property": "relaxed structure and formation energy", "method": {"name": "r²SCAN", "program": "dft", "known_error": "On alloys and other crystals with few anions or none in our tests, it missed measured formation enthalpies by 0.05 eV per atom and volumes by 1.5% on average. Its competing phases and elements may have used any of our builds. Put on one zero, their energies agreed within 0.13 meV per atom in nine of ten, but about one magnetic run in fifty ended in another state."}, "notes": ["A learned potential took the relaxation's first steps, and DFT finished it. No distortion of lower symmetry was looked for, except any that an order of spins or orbitals brings, so the crystal may be unstable against one.", "The values with spin–orbit coupling rest on a further run, with no atom moved. All the others leave it out.", "The hull is built from a list of measured and predicted phases of these elements, in the same method. Most of those were relaxed by a learned potential and then loosely by DFT, which in a few left the potential's cell as it was.", "In our tests the cohesive energies of 22 transition metals missed by 0.4 eV per atom on average, and a compound carries its elements' errors in proportion.", "The states at the Fermi level are averaged over about 0.1 eV.", "The formation energy is relative to bcc Ba, fcc Rh, grey Sn and diamond Ge.", "Our list of phases has no other structure of this formula, so none was compared.", "r²SCAN puts grey tin, the reference for Sn, about 0.1 eV per atom too far below white tin, the metal (against the real difference in Mehl et al., arXiv:2010.07168). So a metal's formation energy can be about 0.1 eV too high for each Sn atom, as our fit to measured intermetallics also finds, with a wide scatter. That changes its energy above the hull only where elemental Sn is a competing phase."], "values": {"formation_energy_eV_per_atom": -0.672, "energy_above_hull_meV_per_atom": 104, "cohesive_energy_eV_per_atom": 4.33, "band_gap_eV": 0.0, "states_at_fermi_level_per_eV_per_atom": 0.38, "unenhanced_sommerfeld_coefficient_mJ_per_K2_per_mol_of_atoms": 0.9, "density_g_per_cm3": 6.6, "volume_Å3_per_atom": 27.13, "magnetic_order": "none", "formation_energy_with_spin_orbit_eV_per_atom": -0.672, "band_gap_with_spin_orbit_eV": 0.0, "states_at_fermi_level_with_spin_orbit_per_eV_per_atom": 0.38, "dimensions_of_bonding": 3, "is_polar": false, "nearest_neighbours_Å": {"Rh–Ge": 2.45, "Sn–Sn": 2.98, "Ba–Ge": 3.44}, "neighbours": {"Ba": "4 Ge at 3.44 Å, 4 Rh at 3.64 Å, 4 Sn at 3.78 Å and 4 Ba at 4.22 Å [1 more Ge at 4.21 Å]", "Rh": "4 Ge at 2.45 Å, 4 Rh at 2.98 Å and 4 Ba at 3.64 Å", "Sn": "4 Sn at 2.98 Å and 4 Ba at 3.78 Å", "Ge": "4 Rh at 2.45 Å and 4 Ba at 3.44 Å"}, "shortest_distances_of_other_pairs_Å": {"Ge–Ge": 3.88}, "lowest_mixture_of_other_formulas": [{"formula": "BaRh2Ge2", "space_group": "I4/mmm", "share_of_atoms": 0.625, "formation_energy_eV_per_atom": -0.824, "structure_is_from": "the Materials Project"}, {"formula": "BaSn2", "space_group": "P-3m1", "share_of_atoms": 0.375, "formation_energy_eV_per_atom": -0.696, "structure_is_from": "the Materials Project"}], "energy_above_that_mixture_meV_per_atom": 104}, "structure": {"origin_choice": 2, "cell": {"a": 4.218, "c": 12.196}, "sites": [["Ba", "2c", 0.25, 0.25, 0.2431], ["Rh", "2a", 0.75, 0.25, 0], ["Sn", "2b", 0.75, 0.25, 0.5], ["Ge", "2c", 0.25, 0.25, 0.8981]], "relaxed_in": "r²SCAN", "before_relaxation": {"source": "a calculated one from the Alexandria database", "space_group": "P4/nmm", "origin_choice": 2, "cell": {"a": 4.264, "c": 12.149}, "sites": [["Ba", "2c", 0.25, 0.25, 0.2433], ["Rh", "2a", 0.75, 0.25, 0], ["Sn", "2b", 0.75, 0.25, 0.5], ["Ge", "2c", 0.25, 0.25, 0.8964]]}}, "notes_on_the_results": {"notes": ["No lower state came from starting with parallel or opposed spins."]}, "run_times": {"relaxation_and_ground_state": ["The learned potential PET-MAD, first guess at the structure, which DFT may not use (8 atoms): 10 s on 4 vCPUs (Intel Xeon).", "r²SCAN single point, 7 runs: from 15 s (8 atoms, 144 k-points, spin-polarised, light settings) to 34 s (16 atoms, 72 k-points, spin-polarised, light settings) on 4 vCPUs (Intel Xeon), summing to 2.6 min.", "r²SCAN single point, 2 runs (16 atoms, 72 k-points, spin-polarised, light settings): 10 to 30 s each on 16 vCPUs.", "r²SCAN relaxation (8 atoms, 243 k-points, 6 steps): 8 s on 16 vCPUs (AMD EPYC).", "r²SCAN single point with band energies (8 atoms, 196 k-points, bands at 121 k-points): 4 s on 16 vCPUs (AMD EPYC).", "r²SCAN single point with density of states (8 atoms, 147 k-points, 1,176-point k-mesh for the density of states): 20 s on 4 vCPUs (Intel Xeon).", "r²SCAN+SOC single point with density of states (8 atoms, 147 k-points, 1,176-point k-mesh for the density of states): 41 s on 16 vCPUs (Intel Xeon).", "Together these used 37 vCPU-minutes."]}}